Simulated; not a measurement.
{"formula": "CaSn5", "space_group": "Cmmm", "property": "Mössbauer parameters", "of": {"nucleus": "119Sn"}, "method": {"name": "r²SCAN", "program": "dft", "known_error": "In our tests its isomer shifts missed 27 measured ones by 0.12 mm/s on average, and its splittings were typically a quarter off, and too large for tin(II)."}, "notes": ["The parameters are for atoms at rest. Velocities are for the γ ray of 23.87 keV. The splitting has the sign of eQVzz, for the excited level's tabulated quadrupole moment Q of −132 mb (Stone, IAEA, INDC(NDS)-0833, 2021). A site's number counts its element's sites in the structure's order.", "The isomer shift is against CaSnO₃ or SnO₂, from the density at the nucleus by a straight line that is fitted to the measured shifts of 27 sites. How well it ranks similar crystals hasn't been tested.", "Spin–orbit coupling is left out, which can move the gradients at and beside Sn. In our tests it moved some heavy elements' by next to nothing, and Bi's in Bi₂Se₃ by over half.", "The remaining notes are on the crystal's structure and ground state.", "r²SCAN puts grey tin, the reference for Sn, about 0.1 eV per atom too far below white tin, the metal (against the real difference in Mehl et al., arXiv:2010.07168). So a metal's formation energy can be about 0.1 eV too high for each Sn atom, as our fit to measured intermetallics also finds, with a wide scatter. That changes its energy above the hull only where elemental Sn is a competing phase."], "values": {"sites": {"Sn1": {"isomer_shift_mm_per_s": 2.61, "quadrupole_splitting_mm_per_s": 1.38, "Vzz_1e21_V_per_m2": -16.7, "asymmetry": 0.12, "Vzz_axis": "along c (towards a neighbouring Ca)"}, "Sn2": {"isomer_shift_mm_per_s": 2.47, "quadrupole_splitting_mm_per_s": -0.64, "Vzz_1e21_V_per_m2": 7.72, "asymmetry": 0.01, "Vzz_axis": "at 61° to its shortest bond (to Sn)"}}, "mean_isomer_shift_mm_per_s": 2.5}, "structure": {"cell": {"a": 4.288, "b": 11.965, "c": 6.517}, "sites": [["Ca", "2a", 0, 0, 0], ["Sn", "2d", 0, 0, 0.5], ["Sn", "8n", 0, 0.3385, 0.2635]], "relaxed_in": "r²SCAN", "starting_structure": "a calculated one from the Alexandria database"}, "ground_state": {"method": "r²SCAN", "program": "dft", "energy_above_hull_meV_per_atom": 127, "magnetic_order": "none"}, "notes_on_the_results": {"notes": ["By Löwdin's projections, Sn1's valence shell holds 1.58 s and 2.42 p electrons, of which the p orbital along the axis of Vzz holds 0.96 electrons, and the two across it 0.73 each on average; Sn2's valence shell holds 1.54 s and 2.56 p electrons, of which the p orbital along the axis of Vzz holds 0.78 electrons, and the two across it 0.89 each on average. These counts move charge from anions to cations, so they compare only between sites with like neighbours, and to about 0.03 electron. In our tests such counts followed large changes of a gradient, but not always those of about 10%. In a few test crystals an s electron was worth about +3.6 mm/s of shift, and a p electron −0.4.", "The remaining notes are on the crystal's structure and ground state.", "The crystal's relaxation began in space group C2/m with 6 atoms in the primitive cell, and ended within 0.03 Å of the higher symmetry of space group Cmmm."]}, "run_times": {"this_property": ["r²SCAN single point with electric field gradients, 2 runs (6 atoms): 6 s (1,120 k-points) and 22 s (2,352 k-points) on 16 vCPUs.", "r²SCAN single point (6 atoms, 540 k-points): 51 s on 4 vCPUs (Intel Xeon).", "Together these used 11 vCPU-minutes."]}}